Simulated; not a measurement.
{"formula": "Ni2CoSi", "space_group": "P2_1/m", "property": "plasma frequency and Fermi velocity", "method": {"name": "r²SCAN", "program": "The DFT code and BoltzTraP2 26.3.1", "known_error": "In our tests on 28 metals, its plasma frequencies missed the measured ones by 13% in the median and were mostly too high, most of all in the magnets Fe and FeSn, at 1.7 and 2.6 times the measured."}, "notes": ["BoltzTraP2 interpolated the bands from 14364 irreducible k-points. The sums over the Fermi surface are at 300 K, without spin–orbit coupling. The plasma frequency is Drude's, unscreened. All electrons are taken to have one mean free path λ, which isn't calculated. Correlations that make electrons heavier are left out.", "These are the figures of the magnetic order that is given, and can change much with that order.", "The remaining notes are on the crystal's structure and ground state.", "r²SCAN puts the magnetic metals Cr, Fe and Co too low in energy beside many of their compounds, so one that has been made can seem unstable, most of all where that element is among its competing phases.", "A non-collinear magnetic order, of which none was calculated, may be lower.", "r²SCAN can give a metal moments that are too large, or that the real one lacks, and can choose the wrong order."], "caution": "The crystal's structure or ground state is in some doubt; see the notes after the results.", "values": {"plasma_frequency_eV": 4.64, "rms_fermi_velocity_1e5_m_per_s": 3.38, "resistivity_times_mean_free_path_1e-16_ohm_m2": 9.94, "lowest_plasma_frequency_eV": 4.21, "highest_plasma_frequency_eV": 5.34, "resistivity_times_mean_free_path_along_best_axis_1e-16_ohm_m2": 7.91, "resistivity_times_mean_free_path_along_worst_axis_1e-16_ohm_m2": 11.5, "spin_polarisation_of_current_percent": 66}, "structure": {"cell": {"a": 4.864, "b": 3.659, "c": 4.877, "beta": 101.93}, "sites": [["Ni", "2e", 0.1007, 0.25, 0.3309], ["Ni", "2e", 0.6111, 0.25, 0.3866], ["Co", "2e", 0.6715, 0.25, 0.8956], ["Si", "2e", 0.1779, 0.25, 0.8244]], "relaxed_in": "r²SCAN", "starting_structure": "a calculated one from the Alexandria database"}, "ground_state": {"method": "r²SCAN", "program": "dft", "energy_above_hull_meV_per_atom": 108, "magnetic_order": "ferromagnetic", "kind_of_order_is_decided_in_this_method": false}, "notes_on_the_results": {"notes": ["The plasma frequency is 5.34 eV along b, 4.27 at 2° from the normal to the bc plane and 4.21 at 2° from c, with a root mean square of 4.64.", "The resistivity times λ is 7.91 × 10⁻¹⁶ Ω m² along b, 11.3 at 13° from [101] and 11.5 at 13° from [10−1], with a harmonic mean of 9.94.", "The mean plasma frequency is 4.22 eV for the majority spin and 1.92 eV for the minority spin, which add in squares. In these sums the two spins have 0.20 and 0.56 states per eV and atom, with root-mean-square velocities of 5.97 and 1.63 × 10⁵ m/s. With one relaxation time, the current's spin polarisation is 66%, in favour of the majority spin.", "The remaining notes are on the crystal's structure and ground state.", "Another structure of this formula, one from Alexandria in space group P4/mmm, lies 38 meV per atom below the crystal.", "The magnetic order is undecided, since the lowest states are too close to rank with confidence."]}, "run_times": {"this_property": ["r²SCAN single point with band energies, 45 runs (8 atoms, 1,024 k-points, spin-polarised): from 13 s (bands at 452 k-points) to 65 s (bands at 575 k-points) on 16 vCPUs, summing to 22 min.", "BoltzTraP2, band interpolation and Boltzmann transport, 3 runs (8 atoms, 13 bands): from 11 s (248 irreducible k-points) to 29 s (1,806 irreducible k-points) on 4 vCPUs (AMD EPYC), summing to 57 s.", "BoltzTraP2, band interpolation and Boltzmann transport, 2 runs (8 atoms, 13 bands): 65 s (5,035 irreducible k-points) and 11 min (14,364 irreducible k-points) on 32 vCPUs.", "Together these used 12 vCPU-hours."]}}